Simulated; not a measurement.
{"formula": "Ba2CaAl2As4", "space_group": "C2/m", "property": "point defect", "of": {"defect": "Ca on Ba's site"}, "method": {"name": "HSE06 supercell at one k-point, with the atoms held where r²SCAN+rVV10 left them after a search in PBEsol, and corrected for its size", "program": "VASP 6.6.1, with our DFT code for the band gap and the permittivities, and pydefect 0.10.1 for the correction"}, "notes": ["Charges from +2 to −2 were calculated, in a supercell of 54 atoms whose images lie 11.0 Å apart. There, at one mean-value k-point, away from Γ, VASP relaxed 15 defect structures with PBEsol, and then, with r²SCAN+rVV10, the best at each charge that the defect held. A relaxation stops, often at its first step in the second functional, once it is predicted to gain under 4 meV more in the first or 8 meV in the second, and that gain is counted. One that runs out of steps may have up to 50 meV left. The size correction (after Kumagai and Oba) uses a static permittivity of 15.1 to 17.9 by axis.", "VASP then ran HSE06 on one of the defect's structures and on the perfect cell, with the atoms held. Those are the states that were stable in r²SCAN or might become so, and the hybrid hasn't tested any other charge. The valence-band top is the perfect cell's highest level, moved by r²SCAN's step from its k-point to the true top, and the gap of 0.8 eV is HSE06's by our DFT code.", "An electron that might trap itself beside it wasn't sought. Only the nearest neighbours are listed, so longer bonds may be left out."], "caution": "The crystal's structure or ground state is in some doubt; see the notes after the results.", "values": {"host_band_gap_eV": 0.84, "stable_charges": [0], "transition_levels": []}, "structure": {"cell": {"a": 15.914, "b": 4.129, "c": 7.767, "beta": 109.65}, "sites": [["Ba", "4i", 0.1235, 0, 0.5445], ["Ca", "2a", 0, 0, 0], ["Al", "4i", 0.3296, 0, 0.0231], ["As", "4i", 0.2106, 0, 0.181], ["As", "4i", 0.475, 0, 0.2502]], "relaxed_in": "r²SCAN+rVV10", "starting_structure": "a calculated one from the Alexandria database"}, "ground_state": {"method": "r²SCAN+rVV10", "program": "our DFT code", "energy_above_hull_meV_per_atom": 5, "magnetic_order": "none"}, "notes_on_the_results": {"notes": ["The defect is neutral at every Fermi level, with no level found in the gap. No positive state was found to be stable in the gap. No negative state was found to be stable in the gap.", "Counting from the valence-band top, the study from r²SCAN+rVV10's energies, in the same gap, has no level in the gap.", "At a charge of 0, it has 7 As at 3.01 to 3.73 Å, 1 Ba at 3.62 Å, 2 Al at 3.67 Å and 1 Ca at 4.05 Å, where Ba had 7 As at 3.31 to 3.54 Å, 1 Ba at 3.75 Å, 2 Al at 3.80 Å and 1 Ca at 4.02 Å, and lies 0.3 Å off the site.", "The remaining notes are on the crystal's structure and ground state.", "At its size, the gap in r²SCAN+rVV10 is typically 20 to 40% too narrow, by our tests, and can be under half the real one."], "on_the_method": {"known_error": "This sort of defect wasn't checked systematically, but donors' levels deeper than 0.1 eV were 0.3 eV from measured ones on average, and anion vacancies' 0.5 eV."}}, "run_times": {"this_property": ["Our DFT code, r²SCAN single point, 2 runs (9 atoms): 9 s (48 k-points) and 16 s (160 k-points) on 4 vCPUs (AMD EPYC).", "Our DFT code, r²SCAN single point with band energies (9 atoms, 96 k-points, bands at 178 k-points): 15 s on 16 vCPUs (AMD EPYC).", "Our DFT code, r²SCAN single point with band energies, 2 runs (9 atoms, 96 k-points): 19 s (bands at 32 k-points) and 19 s (bands at 26 k-points) on 4 vCPUs (AMD EPYC).", "Our DFT code, HSE06 single point with band energies (9 atoms, 80 k-points, bands at 2 k-points): 2.4 min on 16 vCPUs (AMD EPYC).", "Our DFT code, r²SCAN single point with band energies (9 atoms, 80 k-points, bands at 4 k-points): 10 s on 4 vCPUs (AMD EPYC).", "Our DFT code, r²SCAN DFPT Γ-point phonons, permittivity and Born charges with their ground state (9 atoms, 160 k-points, further k-points of its own for the field's response): 95 s on 16 vCPUs (AMD EPYC).", "pydefect, finite-size charge corrections, 12 runs: 2 s each on 4 vCPUs (Intel Xeon), summing to 24 s.", "Its runs, timed or not, include those on the perfect crystal, and the semilocal search for the defect's structures."]}}